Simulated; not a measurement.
{"formula": "C13H9Cu2N3O4", "space_group": "Pc", "property": "orbital make-up of the electronic states", "method": {"name": "r²SCAN+rVV10, with Löwdin's projections of the states", "program": "our DFT code", "known_error": "In our tests on 61 crystals, our DFT code and VASP agreed within 0.05 eV on a centre and 1 point on a share nine times in ten, but another choice of orbitals often changes a share by 10 to 60% of itself, and typically moves a centre by 0.1 eV, or by 0.3 for an early metal's d and 0.7 for a metal's p."}, "notes": ["Our DFT code projects the states on free atoms' orbitals, made orthogonal by Löwdin's method, and our own script averages over energy, so counts and shares are approximate.", "A shell's centre is the mean energy of the middle 80% of its filled states, over all its element's atoms, and its marks are the means around their 10% and 90% points. Its count includes its share of the bonds, so a formally empty shell has one too.", "What a shell has below the lowest energy that is counted, as in the 2s bands of N, O and F, is left out, so its count can be short.", "Energies are from the valence-band top, and states are counted down to −12 eV. A shell may have gaps between its marks, so its centre is a mean and needn't be a level. Weight in a distant band can pull a mark far out, and the centre too.", "The shares of the highest filled and the lowest empty state are means over any states that are degenerate with them. Those within 0.3 eV can differ, since a flatter band nearby can outweigh that state.", "The rest of the states lies in shells that aren't named, such as most elements' outer s, or in no orbital, as between the atoms. Most metals' empty p shells aren't projected on, so their neighbours' counts and shares take in part of that weight.", "The remaining notes are on the crystal's structure and ground state.", "r²SCAN binds monovalent Cu in oxides too weakly against divalent Cu and the metal, by about 0.1 eV for each Cu atom in our test against measurement. So it makes Cu₂O unstable against CuO and Cu, though the real one is stable.", "r²SCAN+rVV10 puts Cu's and Ag's filled d levels too high, so such a compound's gap is typically 0.6 to 1.1 eV too narrow, and can close."], "caution": "The crystal's structure or ground state is in some doubt; see the notes after the results.", "values": {"filled_shells": {"Cu 3d": {"electrons_per_atom": 9.6, "centre_eV": -1.0, "lower_mark_eV": -3.2, "upper_mark_eV": -0.3}, "C 2p": {"electrons_per_atom": 2.4, "centre_eV": -5.63, "lower_mark_eV": -9.0, "upper_mark_eV": -2.4}, "O 2p": {"electrons_per_atom": 4.7, "centre_eV": -4.49, "lower_mark_eV": -8.5, "upper_mark_eV": -2.0}, "N 2p": {"electrons_per_atom": 3.5, "centre_eV": -5.25, "lower_mark_eV": -8.4, "upper_mark_eV": -2.6}, "H 1s": {"electrons_per_atom": 0.6, "centre_eV": -6.74, "lower_mark_eV": -10.0, "upper_mark_eV": -4.3}}, "shares_within_0.3_eV_of_the_valence_band_top_percent": {"Cu 3d": 69, "O 2p": 7, "N 2p": 7, "C 2p": 4, "the rest": 12}, "shares_within_0.3_eV_of_the_conduction_band_bottom_percent": {"C 2p": 60, "N 2p": 19, "O 2p": 13, "Cu 3d": 3, "the rest": 5}, "shares_of_the_highest_filled_state_percent": {"Cu 3d": 70, "N 2p": 9, "O 2p": 7, "C 2p": 3, "H 1s": 1, "the rest": 10}, "shares_of_the_lowest_empty_state_percent": {"C 2p": 60, "N 2p": 20, "O 2p": 11, "Cu 3d": 1, "the rest": 7}}, "structure": {"cell": {"a": 10.385, "b": 5.202, "c": 12.101, "beta": 106.74}, "sites": [["Cu", "2a", 0, 0.0662, 0], ["Cu", "2a", 0.3122, 0.4244, 0.1914], ["C", "2a", 0.124, 0.1694, 0.5699], ["C", "2a", 0.3196, 0.1082, 0.3823], ["C", "2a", 0.3657, 0.0842, 0.9626], ["C", "2a", 0.4682, 0.2455, 0.9514], ["C", "2a", 0.4687, 0.0103, 0.7817], ["C", "2a", 0.5184, 0.2098, 0.8575], ["C", "2a", 0.5243, 0.4473, 0.0399], ["C", "2a", 0.7934, 0.0609, 0.1426], ["C", "2a", 0.8044, 0.2894, 0.3273], ["C", "2a", 0.8532, 0.2605, 0.2323], ["C", "2a", 0.8531, 0.4871, 0.4044], ["C", "2a", 0.9544, 0.4262, 0.222], ["C", "2a", 0.9992, 0.3824, 0.8034], ["O", "2a", 0.4914, 0.4599, 0.13], ["O", "2a", 0.6103, 0.4009, 0.5141], ["O", "2a", 0.7059, 0.0847, 0.6645], ["O", "2a", 0.8281, 0.0532, 0.0517], ["N", "2a", 0.2012, 0.3283, 0.6143], ["N", "2a", 0.3717, 0.1486, 0.2938], ["N", "2a", 0.9476, 0.6522, 0.3925], ["H", "2a", 0.0771, 0.2495, 0.797], ["H", "2a", 0.2401, 0.2368, 0.3888], ["H", "2a", 0.3215, 0.1063, 0.033], ["H", "2a", 0.5086, 0.0261, 0.2099], ["H", "2a", 0.5966, 0.3314, 0.8436], ["H", "2a", 0.6526, 0.2585, 0.5821], ["H", "2a", 0.7276, 0.1631, 0.3406], ["H", "2a", 0.8141, 0.4813, 0.977], ["H", "2a", 0.9983, 0.4103, 0.1512]], "relaxed_in": "r²SCAN+rVV10", "starting_structure": "a measured one from the Crystallography Open Database"}, "ground_state": {"method": "r²SCAN+rVV10", "program": "our DFT code", "energy_above_hull_meV_per_atom": 237, "magnetic_order": "none"}, "notes_on_the_results": {"notes": ["The remaining notes are on the crystal's structure and ground state.", "Its volume ends 5% smaller than in the measured structure from which it began.", "The crystal's strongest bonds, judged by their lengths, formed layers before its relaxation, and now form a three-dimensional network."]}, "run_times": {"this_property": ["Our DFT code, r²SCAN+rVV10 single point with density of states (62 atoms, 45 k-points, 330-point k-mesh for the density of states): 5.4 min on 16 vCPUs (AMD EPYC)."]}}